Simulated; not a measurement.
{"material": "amorphous AlPO₄ on monolayer MoS₂", "family": "amorphous insulators on monolayer channels", "design": {"channel": "MoS2", "host": "P", "guest": "Al", "share": 0.5, "nitrogen": 0}, "what": "one periodic stack of amorphous AlPO₄ and monolayer MoS₂, with two interfaces", "formula": "Al21Mo12H8O88P21S24", "method": "A stack is periodic, with one perfect trigonal prismatic sheet of 12 formula units between the two faces of a film of the insulator. The film was melted and quenched alone by the learned potential PET-MAD, with every mass set to 25 u, and four hydrogens on each face, which extra anions balance (two H₂O in an oxide). Restraints kept it within 21 Å, the anions apart, and each hydrogen on an anion near its face. That potential, with D3's dispersion, laid the sheet on the film and set the stack's height. Then r²SCAN+rVV10 relaxed its atoms for up to about eight steps at Γ, and r²SCAN at one other k-point lined up the sheet and the film's middle by the potentials at their atoms. The insulator's edges are medians over 6 cells of the glass alone, which PET-MAD quenched and r²SCAN relaxed. They are from PBE0 with 1/ε∞ of exact exchange, in one snapshot of PET-MAD's zero-point and 300 K vibrations. The sheet is cut from the 2H crystal, as r²SCAN+rVV10 relaxes that. Its edges are the free sheet's in HSE06, each moved as spin–orbit coupling moves r²SCAN's. The code is our DFT code, but for the crystal, the spin–orbit shifts and the glass's ε∞, which are VASP's.", "check_against_measurements": {"summary": "This method failed its check, against 20 barriers for holes by photoemission on MoS₂ and WS₂ of one or more layers. A change of insulator was 1.31 eV off (root mean square), where 0.5 was allowed and predicting no change gives 1.28. The values were 1.0 eV off, and the worst, one each of TiO₂ and ZnO, 2.5 eV. Three changes of channel on silica were 0.95 eV off, against 0.57. Six conduction edges by internal photoemission were from 0.4 eV too low to 1.4 eV too high. These figures are from before hydrogen was tethered to the anions in the melt. The channel's gap, which the barrier for electrons subtracts, is unchecked, as are the density, the permittivity and the bonds.", "properties": {}}, "caveats": ["The barriers rest on the dipoles of the film's faces, which the potential and the assumed amount of hydrogen set, and the standard errors leave that out. The potential feels no long-range field, and nothing keeps a film unpolarised. So a stack's barriers are for the film's middle, between faces whose own can differ by 2 eV. An insulator that is grown on a sheet may meet it quite differently, and its screening of the sheet's gap isn't included.", "A stack has a gap if r²SCAN gives it over 0.3 eV at its one k-point. The others are averaged in, and the mean is unsound if they are the majority.", "By our own rule, a cell is partly crystallised if its cations' strongest Bragg peak is over half a perfect crystal's. Glassy ones have 0.15 to 0.4 of it, and some lie between.", "The hybrid's gaps of these glasses can miss those of real films by about 2 eV either way. Silica's is 9.9 eV against a measured 8.9 (Afanas'ev and Stesmans, 2000).", "The quick quench leaves defects in some films, such as molecules of water, or silicon with under four anions."], "against_photoemission": "This very pair wasn't compared. In the check's Al₂O₃ on monolayer MoS₂, the insulator's conduction edge over the channel's valence edge is 0.31 eV above one group's measured value, and the barrier for holes is 0.61 eV below one group's measured value. In the check's Al₂O₃ on multilayer MoS₂, the barrier for holes is within 0.1 eV of the median of 2 series of measurements (whose values span 0.0 eV). In the check's Al₀.₅₇Hf₀.₄₃O₁.₇₂ on multilayer MoS₂, the barrier for holes is 0.18 eV below one group's measured value. In the check's Al₀.₇₁Hf₀.₂₉O₁.₆₅ on multilayer MoS₂, the barrier for holes is 0.25 eV below one group's measured value. This design may miss by another amount.", "this_stack": {"electron_barrier_ev": 2.946, "hole_barrier_ev": 4.032, "r2scan_gap_at_one_k_point_ev": 2.12}, "mean_of_all_stacks": {"electron_barrier_ev": 3.181, "hole_barrier_ev": 3.795, "percent_with_a_gap": 75.0}, "partly_crystallised": false, "strongest_bragg_peak_of_the_cations": 0.262, "closest_pair_across_without_hydrogen": {"atoms": "S–O", "angstrom": 3.04}, "hydrogens_on_no_anion": 0, "oxygens_with_two_or_more_hydrogens": 1, "quench_ps": 14.1, "structure_from_learned_potential": {"lattice_angstrom": [[11.0, 0.0, 0.0], [-5.5, 9.526, 0.0], [0.0, 0.0, 27.496]], "sites_fractional": [["Mo", 0.1728, 0.6546, 0.0621], ["S", 0.8379, 0.3197, 0.0058], ["S", 0.8383, 0.3188, 0.119], ["Mo", 0.3397, 0.9868, 0.0621], ["S", 0.005, 0.6517, 0.0064], ["S", 0.0064, 0.6541, 0.119], ["Mo", 0.1722, 0.1532, 0.0618], ["S", 0.8389, 0.8202, 0.0058], ["S", 0.8389, 0.8208, 0.1184], ["Mo", 0.3397, 0.487, 0.0617], ["S", 0.0048, 0.1532, 0.0054], ["S", 0.0057, 0.1534, 0.1185], ["Mo", 0.5057, 0.8204, 0.0618], ["S", 0.1719, 0.4871, 0.0055], ["S", 0.1725, 0.4881, 0.1177], ["Mo", 0.506, 0.3189, 0.0619], ["S", 0.1721, 0.9858, 0.0055], ["S", 0.1729, 0.9877, 0.1185], ["Mo", 0.6719, 0.653, 0.0621], ["S", 0.3396, 0.3198, 0.0052], ["S", 0.3398, 0.3199, 0.1178], ["Mo", 0.8382, 0.9869, 0.062], ["S", 0.5064, 0.654, 0.0053], ["S", 0.5052, 0.6538, 0.1184], ["Mo", 0.6711, 0.1525, 0.0622], ["S", 0.3393, 0.8204, 0.0053], ["S", 0.3397, 0.8208, 0.1185], ["Mo", 0.8385, 0.486, 0.0628], ["S", 0.5057, 0.1529, 0.0057], ["S", 0.5052, 0.1533, 0.1188], ["Mo", 0.0057, 0.8195, 0.0622], ["S", 0.6728, 0.4857, 0.0061], ["S", 0.6709, 0.4863, 0.119], ["Mo", 0.0048, 0.3194, 0.0621], ["S", 0.6719, 0.9871, 0.0055], ["S", 0.6716, 0.9865, 0.1186], ["O", 0.8657, 0.7474, 0.8348], ["Al", 0.0604, 0.8562, 0.8553], ["O", 0.6982, 0.6164, 0.9055], ["O", 0.7926, 0.2243, 0.5287], ["Al", 0.8579, 0.6127, 0.5313], ["O", 0.7929, 0.4609, 0.5689], ["P", 0.0229, 0.7013, 0.7631], ["O", 0.1976, 0.3225, 0.2051], ["O", 0.7158, 0.4549, 0.2988], ["O", 0.9905, 0.3815, 0.8316], ["O", 0.1288, 0.7271, 0.4194], ["O", 0.7497, 0.4728, 0.3999], ["O", 0.1587, 0.1246, 0.5064], ["O", 0.904, 0.2932, 0.6231], ["Al", 0.5999, 0.7067, 0.3776], ["Al", 0.4436, 0.0668, 0.3329], ["Al", 0.3892, 0.6057, 0.6271], ["O", 0.9743, 0.2143, 0.7635], ["P", 0.0428, 0.1618, 0.5126], ["O", 0.1836, 0.4692, 0.7719], ["O", 0.574, 0.6013, 0.43], ["O", 0.2771, 0.9912, 0.6934], ["O", 0.6026, 0.4527, 0.6179], ["O", 0.655, 0.2719, 0.4665], ["O", 0.2636, 0.9997, 0.3238], ["Al", 0.4451, 0.1101, 0.657], ["Al", 0.8529, 0.4181, 0.8193], ["O", 0.4414, 0.6726, 0.3467], ["O", 0.5451, 0.1914, 0.2889], ["O", 0.5199, 0.1222, 0.3908], ["Al", 0.0761, 0.3897, 0.4387], ["O", 0.0259, 0.91, 0.6411], ["P", 0.3869, 0.9216, 0.4925], ["O", 0.4803, 0.9237, 0.5361], ["P", 0.1267, 0.6645, 0.4714], ["O", 0.2319, 0.7937, 0.5038], ["P", 0.891, 0.3503, 0.672], ["O", 0.6978, 0.0704, 0.4554], ["O", 0.9723, 0.7435, 0.908], ["P", 0.8484, 0.0859, 0.3499], ["Al", 0.8319, 0.8368, 0.2953], ["O", 0.209, 0.9762, 0.5757], ["O", 0.3646, 0.7506, 0.7574], ["O", 0.265, 0.1638, 0.7758], ["O", 0.3866, 0.4557, 0.6066], ["Al", 0.846, 0.1633, 0.5782], ["P", 0.0749, 0.8548, 0.5988], ["O", 0.177, 0.5614, 0.4683], ["Al", 0.7921, 0.5721, 0.349], ["O", 0.9611, 0.774, 0.5606], ["P", 0.5283, 0.919, 0.5907], ["O", 0.1628, 0.3305, 0.3981], ["O", 0.2266, 0.7061, 0.3393], ["O", 0.8938, 0.3154, 0.4458], ["O", 0.2411, 0.3742, 0.3106], ["O", 0.4629, 0.8638, 0.8398], ["O", 0.4537, 0.9677, 0.6253], ["P", 0.1407, 0.2736, 0.3475], ["O", 0.3058, 0.5941, 0.677], ["O", 0.3808, 0.2363, 0.645], ["O", 0.9024, 0.0529, 0.3957], ["O", 0.8196, 0.5046, 0.8681], ["O", 0.611, 0.2333, 0.6157], ["O", 0.38, 0.7488, 0.2674], ["O", 0.8055, 0.9771, 0.3093], ["O", 0.1176, 0.7592, 0.6266], ["O", 0.5892, 0.9843, 0.7598], ["O", 0.911, 0.5504, 0.773], ["O", 0.7371, 0.7024, 0.3408], ["P", 0.0649, 0.3341, 0.7945], ["P", 0.562, 0.3373, 0.3004], ["O", 0.092, 0.0293, 0.8429], ["O", 0.4775, 0.3671, 0.2636], ["O", 0.1066, 0.7742, 0.809], ["Al", 0.3082, 0.3468, 0.2539], ["O", 0.9821, 0.7937, 0.7336], ["P", 0.7068, 0.3906, 0.6136], ["P", 0.1636, 0.0478, 0.3051], ["P", 0.8372, 0.6491, 0.878], ["O", 0.0037, 0.1631, 0.5669], ["P", 0.688, 0.6942, 0.4682], ["O", 0.5172, 0.169, 0.7178], ["Al", 0.7852, 0.9442, 0.4463], ["O", 0.7514, 0.7505, 0.2426], ["O", 0.9094, 0.0478, 0.4905], ["O", 0.0984, 0.3072, 0.4914], ["O", 0.7846, 0.229, 0.7021], ["P", 0.0901, 0.6331, 0.3698], ["P", 0.3845, 0.7566, 0.3209], ["O", 0.5054, 0.3251, 0.3533], ["O", 0.6554, 0.7989, 0.4931], ["O", 0.1308, 0.7031, 0.7248], ["O", 0.7097, 0.5982, 0.504], ["Al", 0.6629, 0.1698, 0.7494], ["P", 0.4513, 0.8822, 0.7847], ["P", 0.7617, 0.2239, 0.4745], ["O", 0.3392, 0.2304, 0.859], ["O", 0.1545, 0.1371, 0.3503], ["O", 0.531, 0.1292, 0.889], ["Al", 0.3505, 0.0838, 0.7474], ["O", 0.6865, 0.0055, 0.5931], ["O", 0.4306, 0.8914, 0.4452], ["P", 0.2059, 0.1724, 0.8254], ["O", 0.1589, 0.2833, 0.8289], ["P", 0.4376, 0.3501, 0.6065], ["O", 0.2176, 0.1466, 0.2628], ["O", 0.6421, 0.8711, 0.4], ["O", 0.2378, 0.9168, 0.8863], ["O", 0.4144, 0.2818, 0.5567], ["O", 0.9867, 0.2237, 0.3286], ["O", 0.4235, 0.5504, 0.2389], ["O", 0.7351, 0.1221, 0.3582], ["O", 0.0191, 0.9196, 0.2981], ["O", 0.8091, 0.44, 0.6582], ["Al", 0.5839, 0.9976, 0.4003], ["Al", 0.6109, 0.3064, 0.4052], ["Al", 0.4075, 0.9833, 0.8607], ["O", 0.4621, 0.9116, 0.341], ["O", 0.0557, 0.4891, 0.3836], ["O", 0.3765, 0.9824, 0.7931], ["Al", 0.1078, 0.84, 0.6841], ["O", 0.4821, 0.7634, 0.5974], ["O", 0.9838, 0.6071, 0.4934], ["Al", 0.2892, 0.1124, 0.5343], ["O", 0.9814, 0.6539, 0.3439], ["O", 0.0261, 0.4511, 0.6946], ["O", 0.3768, 0.0532, 0.4957], ["O", 0.8235, 0.7938, 0.4398], ["O", 0.7056, 0.2685, 0.8009], ["Al", 0.2061, 0.5878, 0.725], ["H", 0.2128, 0.4101, 0.1923], ["H", 0.525, 0.5932, 0.2418], ["H", 0.7857, 0.7897, 0.2111], ["H", 0.4009, 0.6251, 0.2479], ["H", 0.6076, 0.1908, 0.8678], ["H", 0.3259, 0.24, 0.8932], ["H", 0.6866, 0.6978, 0.9064], ["H", 0.2287, 0.9097, 0.9213]]}, "structure_after_r2scan": {"lattice_angstrom": [[11.0, 0.0, 0.0], [-5.5, 9.526, 0.0], [0.0, 0.0, 27.496]], "sites_fractional": [["Mo", 0.1868, 0.6405, 0.062], ["S", 0.8527, 0.3061, 0.0057], ["S", 0.8538, 0.3059, 0.1195], ["Mo", 0.3539, 0.9733, 0.0625], ["S", 0.0194, 0.6386, 0.0058], ["S", 0.0206, 0.64, 0.1194], ["Mo", 0.1863, 0.1399, 0.0622], ["S", 0.8527, 0.8064, 0.006], ["S", 0.8533, 0.8063, 0.1191], ["Mo", 0.3536, 0.4728, 0.062], ["S", 0.0196, 0.1395, 0.0054], ["S", 0.02, 0.1395, 0.1192], ["Mo", 0.5202, 0.8065, 0.0623], ["S", 0.1864, 0.473, 0.0053], ["S", 0.1871, 0.4746, 0.118], ["Mo", 0.52, 0.3058, 0.0625], ["S", 0.1866, 0.9723, 0.0056], ["S", 0.1864, 0.9731, 0.119], ["Mo", 0.6864, 0.639, 0.0625], ["S", 0.3536, 0.3059, 0.0052], ["S", 0.3532, 0.3062, 0.119], ["Mo", 0.8533, 0.9734, 0.0624], ["S", 0.5206, 0.6399, 0.0055], ["S", 0.5198, 0.6394, 0.1189], ["Mo", 0.6865, 0.1396, 0.0627], ["S", 0.354, 0.8073, 0.0053], ["S", 0.3536, 0.8064, 0.1191], ["Mo", 0.8536, 0.4726, 0.0628], ["S", 0.5204, 0.1397, 0.006], ["S", 0.5198, 0.1396, 0.1196], ["Mo", 0.0197, 0.8055, 0.0623], ["S", 0.6871, 0.4719, 0.0061], ["S", 0.6864, 0.4726, 0.1196], ["Mo", 0.0197, 0.3058, 0.0623], ["S", 0.6867, 0.9735, 0.0056], ["S", 0.6864, 0.9726, 0.1194], ["O", 0.8607, 0.752, 0.8361], ["Al", 0.0547, 0.8618, 0.8565], ["O", 0.6924, 0.6161, 0.9064], ["O", 0.7875, 0.2276, 0.528], ["Al", 0.8568, 0.6163, 0.5308], ["O", 0.7896, 0.4651, 0.5686], ["P", 0.0196, 0.709, 0.7633], ["O", 0.1815, 0.3124, 0.2084], ["O", 0.7124, 0.455, 0.2978], ["O", 0.9863, 0.3881, 0.8315], ["O", 0.1257, 0.7271, 0.418], ["O", 0.7481, 0.4736, 0.3988], ["O", 0.152, 0.1275, 0.508], ["O", 0.8977, 0.3007, 0.6229], ["Al", 0.5985, 0.7083, 0.3771], ["Al", 0.4416, 0.0664, 0.3321], ["Al", 0.3839, 0.6118, 0.6264], ["O", 0.9703, 0.2229, 0.7627], ["P", 0.0364, 0.165, 0.5138], ["O", 0.1794, 0.4772, 0.7719], ["O", 0.5734, 0.6047, 0.4299], ["O", 0.2729, 0.9993, 0.6938], ["O", 0.5989, 0.4587, 0.6173], ["O", 0.6505, 0.2731, 0.4654], ["O", 0.2613, 0.9973, 0.3245], ["Al", 0.4408, 0.1174, 0.6573], ["Al", 0.8491, 0.4251, 0.8195], ["O", 0.4405, 0.6738, 0.3458], ["O", 0.542, 0.1919, 0.2883], ["O", 0.5199, 0.1244, 0.3895], ["Al", 0.0732, 0.3909, 0.4385], ["O", 0.0239, 0.9138, 0.6402], ["P", 0.3823, 0.9271, 0.4913], ["O", 0.4752, 0.9344, 0.5358], ["P", 0.1236, 0.6661, 0.4704], ["O", 0.229, 0.796, 0.5025], ["P", 0.8864, 0.3581, 0.672], ["O", 0.6954, 0.0728, 0.4545], ["O", 0.9677, 0.7476, 0.9091], ["P", 0.8471, 0.0864, 0.3497], ["Al", 0.8309, 0.8372, 0.2949], ["O", 0.2086, 0.9799, 0.5754], ["O", 0.3621, 0.7581, 0.757], ["O", 0.261, 0.1695, 0.7776], ["O", 0.3837, 0.4626, 0.6063], ["Al", 0.8396, 0.1694, 0.5785], ["P", 0.0744, 0.8582, 0.5986], ["O", 0.1745, 0.5634, 0.4678], ["Al", 0.7902, 0.5722, 0.3478], ["O", 0.9618, 0.7768, 0.5601], ["P", 0.5215, 0.9264, 0.5904], ["O", 0.1595, 0.3278, 0.3991], ["O", 0.2257, 0.7064, 0.3384], ["O", 0.8907, 0.3182, 0.4451], ["O", 0.2418, 0.3728, 0.3119], ["O", 0.4593, 0.871, 0.8396], ["O", 0.4471, 0.9749, 0.6251], ["P", 0.1398, 0.2721, 0.3482], ["O", 0.3015, 0.5996, 0.6765], ["O", 0.3775, 0.2433, 0.6449], ["O", 0.8999, 0.0546, 0.3961], ["O", 0.8163, 0.51, 0.8684], ["O", 0.6074, 0.2393, 0.6158], ["O", 0.3793, 0.7507, 0.2665], ["O", 0.8049, 0.9772, 0.3094], ["O", 0.1177, 0.7644, 0.6271], ["O", 0.5861, 0.9926, 0.7599], ["O", 0.9085, 0.5583, 0.7733], ["O", 0.7357, 0.7034, 0.3406], ["P", 0.0605, 0.3415, 0.7942], ["P", 0.5583, 0.3377, 0.2997], ["O", 0.085, 0.0353, 0.8435], ["O", 0.4732, 0.3672, 0.2633], ["O", 0.1025, 0.7838, 0.809], ["Al", 0.3025, 0.3445, 0.2536], ["O", 0.9774, 0.7994, 0.7332], ["P", 0.7026, 0.3964, 0.6133], ["P", 0.1615, 0.0457, 0.3058], ["P", 0.8327, 0.6535, 0.8792], ["O", 0.9965, 0.1671, 0.5678], ["P", 0.6866, 0.698, 0.4683], ["O", 0.5129, 0.1765, 0.718], ["Al", 0.7815, 0.9471, 0.4465], ["O", 0.7519, 0.7502, 0.2425], ["O", 0.904, 0.0511, 0.4911], ["O", 0.0927, 0.3103, 0.4923], ["O", 0.7805, 0.2374, 0.7023], ["P", 0.0887, 0.6326, 0.3686], ["P", 0.3836, 0.7576, 0.3198], ["O", 0.5025, 0.3264, 0.3527], ["O", 0.6517, 0.8014, 0.493], ["O", 0.1283, 0.7111, 0.7252], ["O", 0.7082, 0.6025, 0.5042], ["Al", 0.6586, 0.1776, 0.7496], ["P", 0.4479, 0.8898, 0.7845], ["P", 0.7582, 0.2264, 0.4737], ["O", 0.3309, 0.2383, 0.861], ["O", 0.1515, 0.1344, 0.3512], ["O", 0.5236, 0.1369, 0.888], ["Al", 0.3463, 0.0914, 0.7478], ["O", 0.6795, 0.0121, 0.5931], ["O", 0.4285, 0.8964, 0.4447], ["P", 0.1999, 0.1786, 0.8267], ["O", 0.152, 0.2891, 0.8287], ["P", 0.4337, 0.3561, 0.6061], ["O", 0.2169, 0.1447, 0.2637], ["O", 0.6394, 0.8723, 0.3997], ["O", 0.2329, 0.9247, 0.8864], ["O", 0.4104, 0.2863, 0.5565], ["O", 0.9864, 0.2236, 0.3288], ["O", 0.4149, 0.5458, 0.2371], ["O", 0.734, 0.1234, 0.3573], ["O", 0.0173, 0.9178, 0.2986], ["O", 0.8041, 0.4477, 0.6582], ["Al", 0.5822, 0.9992, 0.3994], ["Al", 0.6088, 0.308, 0.404], ["Al", 0.4022, 0.9885, 0.8608], ["O", 0.4607, 0.9122, 0.3403], ["O", 0.0562, 0.4893, 0.3827], ["O", 0.3724, 0.9891, 0.793], ["Al", 0.1052, 0.8467, 0.6842], ["O", 0.4731, 0.7702, 0.5968], ["O", 0.981, 0.6094, 0.4925], ["Al", 0.2852, 0.1167, 0.5341], ["O", 0.9792, 0.6509, 0.3422], ["O", 0.0216, 0.4596, 0.6942], ["O", 0.368, 0.0565, 0.4936], ["O", 0.8224, 0.7985, 0.4404], ["O", 0.7017, 0.277, 0.8008], ["Al", 0.2033, 0.5956, 0.7247], ["H", 0.185, 0.3944, 0.1948], ["H", 0.5164, 0.5884, 0.2393], ["H", 0.7879, 0.7815, 0.2104], ["H", 0.3936, 0.6215, 0.2452], ["H", 0.6017, 0.2, 0.8678], ["H", 0.3204, 0.255, 0.8949], ["H", 0.6801, 0.6961, 0.9117], ["H", 0.2276, 0.9345, 0.9214]]}, "definitions": "The barrier for holes is the channel's valence edge less the insulator's, and that for electrons is the insulator's conduction edge less the channel's. By our own rule, the glass's valence edge passes over one filled level for every 20 anions, which in oxides usually puts it 0.2 to 0.7 eV under the highest, and with nitrogen can put it further. Its conduction edge passes over up to as many empty levels that are spread over fewer than ten atoms.", "run_times": ["r²SCAN and HSE06 on the channel in our DFT code, 2 runs (3 to 12 atoms): 8 to 30 s each on 16 vCPUs (AMD EPYC, Intel Xeon).", "melt, quench and vibrations of the glass with PET-MAD, 6 runs (114 atoms): 1,860 to 2,666 s each on 4 vCPUs (AMD EPYC, Intel Xeon).", "r²SCAN relaxation of the glass in our DFT code, 6 runs (114 atoms): 264 to 468 s each on 16 vCPUs (AMD EPYC, Intel Xeon).", "levels of the glass in our DFT code, once with HSE06 and twice with dielectric-dependent PBE0, 6 runs (114 atoms): 201 to 422 s each on 16 vCPUs (AMD EPYC).", "melt and quench of the film with PET-MAD, 16 runs (138 atoms): 1,365 to 2,712 s each on 4 vCPUs (AMD EPYC, Intel Xeon).", "relaxation of the sheet on the film with PET-MAD and D3, 16 runs (174 atoms): 286 to 828 s each on 4 vCPUs (AMD EPYC, Intel Xeon).", "r²SCAN+rVV10 relaxation of the stack in our DFT code, 16 runs (174 atoms): 56 to 280 s each on 16 vCPUs (AMD EPYC, Intel Xeon)."]}